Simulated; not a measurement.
{"material": "amorphous Y₀.₆Ge₀.₄O₁.₇ on GaN", "family": "amorphous insulators on GaN and silicon carbide", "design": {"channel": "GaN", "host": "Y", "guest": "Ge", "share": 0.4, "nitrogen": 0}, "what": "one periodic stack of amorphous Y₀.₆Ge₀.₄O₁.₇ and GaN(0001), with two interfaces", "formula": "Ga120Y24Ge16H18N120O77", "method": "Quenched from the melt with the learned potential PET-MAD, and partly relaxed in r²SCAN with the channel's inner planes held. The barriers use this stack's line-up, HSE06 edges for the channel, and dielectric-dependent PBE0 edges for the vibrating glass. The channel is two mirrored halves, whose backs are capped with hydrogen and face each other across a gap.", "check_against_measurements": {"summary": "Barriers for holes were compared with 18 photoemission values from three groups, mostly of simple oxides on GaN. A change of insulator within one group's values was 0.63 eV off, against 1.03 eV for predicting no change, but among the metal oxides alone it was hardly better than predicting no change. Barriers for electrons failed the same check (1.6 eV off, no better than no change), and oxynitrides, the interface's own dipole and the other properties are unchecked.", "properties": {"barrier for holes": {"bar": "missed, with an error in a change of 0.63 eV, where 0.5 was allowed and predicting no change gives 1.03", "least_change_taken_as_resolved": "0.65 eV"}}, "failed": {"barrier for electrons": "an error in a change of 1.63 eV, against a bar of 0.50 and 1.60 for predicting no change"}}, "known_limit": "Against 12 measured cases on GaN and SiC, ten of this method's conduction edges were within about 0.8 eV, as often high as low. MgO's was about 3 eV too low, and that of an oxide of Al and Ti 1.5 eV too high. So a change in the barrier for electrons between insulators was no better than predicting none.", "caveats": ["By our own rule, a cell is partly crystallised if its cations' strongest Bragg peak is over half a perfect crystal's. Glassy ones have 0.15 to 0.4 of it, and some lie between.", "The hybrid's gaps of these glasses can miss those of real films by about 2 eV either way. Silica's is 9.9 eV against a measured 8.9 (Afanas'ev and Stesmans, 2000), and MgO's barriers on GaN are 2.3 eV for holes and 0.1 for electrons, against a measured 1.2 and 2.8 (Supardan and colleagues, 2019)."], "quench_ps": 13.8, "partly_crystallised": false, "strongest_bragg_peak_of_the_cations": 0.247, "barriers_ev": {"electrons": 1.161, "holes": 1.443}, "r2scan_gap_at_one_k_point_ev": 2.427, "largest_force_left_ev_angstrom": 0.376, "structure_from_learned_potential": {"lattice_angstrom": [[9.567, 5.524, 0.0], [-9.567, 5.524, 0.0], [0.0, 0.0, 46.534]], "sites_fractional": [["Ga", 0.0103, 0.5078, 0.602], ["Ga", 0.1727, 0.841, 0.6023], ["Ga", 0.007, 0.0075, 0.6048], ["Ga", 0.1747, 0.3358, 0.6045], ["Ga", 0.3384, 0.6709, 0.6012], ["Ga", 0.3422, 0.1716, 0.6021], ["Ga", 0.5036, 0.5061, 0.6026], ["Ga", 0.6768, 0.8379, 0.6023], ["Ga", 0.5079, 0.004, 0.6038], ["Ga", 0.6772, 0.3396, 0.6026], ["Ga", 0.8405, 0.6696, 0.602], ["Ga", 0.8422, 0.174, 0.6032], ["N", 0.1731, 0.6742, 0.588], ["N", 0.3415, 0.0046, 0.589], ["N", 0.1748, 0.1703, 0.5893], ["N", 0.3377, 0.5038, 0.5888], ["N", 0.5084, 0.838, 0.59], ["N", 0.5087, 0.3407, 0.5898], ["N", 0.6723, 0.6698, 0.5884], ["N", 0.8402, 0.006, 0.5893], ["N", 0.6734, 0.1706, 0.589], ["N", 0.8418, 0.5035, 0.5888], ["N", 0.0048, 0.8398, 0.5897], ["N", 0.0103, 0.3402, 0.5896], ["Ga", 0.1671, 0.6676, 0.5467], ["Ga", 0.3344, 0.0004, 0.5472], ["Ga", 0.1673, 0.1671, 0.5475], ["Ga", 0.3335, 0.4999, 0.5471], ["Ga", 0.5014, 0.8345, 0.5474], ["Ga", 0.5012, 0.3344, 0.5474], ["Ga", 0.6671, 0.6669, 0.547], ["Ga", 0.8345, 0.001, 0.5475], ["Ga", 0.6676, 0.1669, 0.5474], ["Ga", 0.8343, 0.5002, 0.547], ["Ga", 0.0007, 0.835, 0.5475], ["Ga", 0.0017, 0.3342, 0.5476], ["N", 0.0, 0.5, 0.5334], ["N", 0.1667, 0.8333, 0.5334], ["N", 0.0, 0.0, 0.5334], ["N", 0.1667, 0.3333, 0.5334], ["N", 0.3333, 0.6667, 0.5334], ["N", 0.3333, 0.1667, 0.5334], ["N", 0.5, 0.5, 0.5334], ["N", 0.6667, 0.8333, 0.5334], ["N", 0.5, 0.0, 0.5334], ["N", 0.6667, 0.3333, 0.5334], ["N", 0.8333, 0.6667, 0.5334], ["N", 0.8333, 0.1667, 0.5334], ["Ga", 0.0, 0.5, 0.4913], ["Ga", 0.1667, 0.8333, 0.4913], ["Ga", 0.0, 0.0, 0.4913], ["Ga", 0.1667, 0.3333, 0.4913], ["Ga", 0.3333, 0.6667, 0.4913], ["Ga", 0.3333, 0.1667, 0.4913], ["Ga", 0.5, 0.5, 0.4913], ["Ga", 0.6667, 0.8333, 0.4913], ["Ga", 0.5, 0.0, 0.4913], ["Ga", 0.6667, 0.3333, 0.4913], ["Ga", 0.8333, 0.6667, 0.4913], ["Ga", 0.8333, 0.1667, 0.4913], ["N", 0.1667, 0.6667, 0.4776], ["N", 0.3333, 1.0, 0.4776], ["N", 0.1667, 0.1667, 0.4776], ["N", 0.3333, 0.5, 0.4776], ["N", 0.5, 0.8333, 0.4776], ["N", 0.5, 0.3333, 0.4776], ["N", 0.6667, 0.6667, 0.4776], ["N", 0.8333, 1.0, 0.4776], ["N", 0.6667, 0.1667, 0.4776], ["N", 0.8333, 0.5, 0.4776], ["N", 0.0, 0.8333, 0.4776], ["N", 1.0, 0.3333, 0.4776], ["Ga", 0.1667, 0.6667, 0.4355], ["Ga", 0.3333, 1.0, 0.4355], ["Ga", 0.1667, 0.1667, 0.4355], ["Ga", 0.3333, 0.5, 0.4355], ["Ga", 0.5, 0.8333, 0.4355], ["Ga", 0.5, 0.3333, 0.4355], ["Ga", 0.6667, 0.6667, 0.4355], ["Ga", 0.8333, 1.0, 0.4355], ["Ga", 0.6667, 0.1667, 0.4355], ["Ga", 0.8333, 0.5, 0.4355], ["Ga", 0.0, 0.8333, 0.4355], ["Ga", 1.0, 0.3333, 0.4355], ["N", 0.0, 0.5, 0.4218], ["N", 0.1667, 0.8333, 0.4218], ["N", 0.0, 0.0, 0.4218], ["N", 0.1667, 0.3333, 0.4218], ["N", 0.3333, 0.6667, 0.4218], ["N", 0.3333, 0.1667, 0.4218], ["N", 0.5, 0.5, 0.4218], ["N", 0.6667, 0.8333, 0.4218], ["N", 0.5, 0.0, 0.4218], ["N", 0.6667, 0.3333, 0.4218], ["N", 0.8333, 0.6667, 0.4218], ["N", 0.8333, 0.1667, 0.4218], ["Ga", 0.0, 0.5, 0.3797], ["Ga", 0.1667, 0.8333, 0.3797], ["Ga", 0.0, 0.0, 0.3797], ["Ga", 0.1667, 0.3333, 0.3797], ["Ga", 0.3333, 0.6667, 0.3797], ["Ga", 0.3333, 0.1667, 0.3797], ["Ga", 0.5, 0.5, 0.3797], ["Ga", 0.6667, 0.8333, 0.3797], ["Ga", 0.5, 0.0, 0.3797], ["Ga", 0.6667, 0.3333, 0.3797], ["Ga", 0.8333, 0.6667, 0.3797], ["Ga", 0.8333, 0.1667, 0.3797], ["N", 0.1667, 0.6667, 0.3659], ["N", 0.3333, 1.0, 0.3659], ["N", 0.1667, 0.1667, 0.3659], ["N", 0.3333, 0.5, 0.3659], ["N", 0.5, 0.8333, 0.3659], ["N", 0.5, 0.3333, 0.3659], ["N", 0.6667, 0.6667, 0.3659], ["N", 0.8333, 1.0, 0.3659], ["N", 0.6667, 0.1667, 0.3659], ["N", 0.8333, 0.5, 0.3659], ["N", 0.0, 0.8333, 0.3659], ["N", 1.0, 0.3333, 0.3659], ["H", 0.3333, 1.0, 0.344], ["H", 0.1667, 0.1667, 0.344], ["H", 0.3333, 0.5, 0.344], ["H", 0.5, 0.8333, 0.344], ["H", 0.6667, 0.6667, 0.344], ["H", 0.6667, 0.1667, 0.344], ["H", 0.8333, 0.5, 0.344], ["H", 0.0, 0.8333, 0.344], ["H", 1.0, 0.3333, 0.344], ["Ga", 0.9987, 0.4908, 0.999], ["Ga", 0.1677, 0.8362, 0.996], ["Ga", 0.9938, 0.9956, 0.0011], ["Ga", 0.1654, 0.3222, 0.998], ["Ga", 0.3273, 0.6608, 0.9984], ["Ga", 0.3348, 0.1646, 1.0], ["Ga", 0.4926, 0.4953, 0.9989], ["Ga", 0.6611, 0.8305, 0.0014], ["Ga", 0.4934, 0.9887, 0.9993], ["Ga", 0.6664, 0.3415, 0.9996], ["Ga", 0.8335, 0.6645, 0.0081], ["Ga", 0.8334, 0.1608, 0.0006], ["N", 0.1606, 0.6652, 0.0118], ["N", 0.3311, 0.9962, 0.0138], ["N", 0.1641, 0.1575, 0.0138], ["N", 0.3272, 0.4948, 0.0134], ["N", 0.4934, 0.8249, 0.0144], ["N", 0.4971, 0.3335, 0.0143], ["N", 0.6641, 0.6627, 0.0135], ["N", 0.8294, 0.9949, 0.0151], ["N", 0.6649, 0.1666, 0.0112], ["N", 0.8358, 0.4986, 0.0146], ["N", 0.0009, 0.8319, 0.0136], ["N", 0.0009, 0.3269, 0.0138], ["Ga", 0.1661, 0.6672, 0.0543], ["Ga", 0.3329, 0.9993, 0.0553], ["Ga", 0.1673, 0.1667, 0.0556], ["Ga", 0.3318, 0.4993, 0.0551], ["Ga", 0.4981, 0.8319, 0.0558], ["Ga", 0.4993, 0.3335, 0.0557], ["Ga", 0.6641, 0.6658, 0.0564], ["Ga", 0.8333, 0.9999, 0.0564], ["Ga", 0.6658, 0.1662, 0.0547], ["Ga", 0.834, 0.4977, 0.0568], ["Ga", 0.0033, 0.8356, 0.0563], ["Ga", 0.001, 0.3326, 0.0554], ["N", 0.0, 0.5, 0.0696], ["N", 0.1667, 0.8333, 0.0696], ["N", 0.0, 0.0, 0.0696], ["N", 0.1667, 0.3333, 0.0696], ["N", 0.3333, 0.6667, 0.0696], ["N", 0.3333, 0.1667, 0.0696], ["N", 0.5, 0.5, 0.0696], ["N", 0.6667, 0.8333, 0.0696], ["N", 0.5, 0.0, 0.0696], ["N", 0.6667, 0.3333, 0.0696], ["N", 0.8333, 0.6667, 0.0696], ["N", 0.8333, 0.1667, 0.0696], ["Ga", 0.0, 0.5, 0.1116], ["Ga", 0.1667, 0.8333, 0.1116], ["Ga", 0.0, 0.0, 0.1116], ["Ga", 0.1667, 0.3333, 0.1116], ["Ga", 0.3333, 0.6667, 0.1116], ["Ga", 0.3333, 0.1667, 0.1116], ["Ga", 0.5, 0.5, 0.1116], ["Ga", 0.6667, 0.8333, 0.1116], ["Ga", 0.5, 0.0, 0.1116], ["Ga", 0.6667, 0.3333, 0.1116], ["Ga", 0.8333, 0.6667, 0.1116], ["Ga", 0.8333, 0.1667, 0.1116], ["N", 0.1667, 0.6667, 0.1254], ["N", 0.3333, 1.0, 0.1254], ["N", 0.1667, 0.1667, 0.1254], ["N", 0.3333, 0.5, 0.1254], ["N", 0.5, 0.8333, 0.1254], ["N", 0.5, 0.3333, 0.1254], ["N", 0.6667, 0.6667, 0.1254], ["N", 0.8333, 1.0, 0.1254], ["N", 0.6667, 0.1667, 0.1254], ["N", 0.8333, 0.5, 0.1254], ["N", 0.0, 0.8333, 0.1254], ["N", 1.0, 0.3333, 0.1254], ["Ga", 0.1667, 0.6667, 0.1674], ["Ga", 0.3333, 1.0, 0.1674], ["Ga", 0.1667, 0.1667, 0.1674], ["Ga", 0.3333, 0.5, 0.1674], ["Ga", 0.5, 0.8333, 0.1674], ["Ga", 0.5, 0.3333, 0.1674], ["Ga", 0.6667, 0.6667, 0.1674], ["Ga", 0.8333, 1.0, 0.1674], ["Ga", 0.6667, 0.1667, 0.1674], ["Ga", 0.8333, 0.5, 0.1674], ["Ga", 0.0, 0.8333, 0.1674], ["Ga", 1.0, 0.3333, 0.1674], ["N", 0.0, 0.5, 0.1812], ["N", 0.1667, 0.8333, 0.1812], ["N", 0.0, 0.0, 0.1812], ["N", 0.1667, 0.3333, 0.1812], ["N", 0.3333, 0.6667, 0.1812], ["N", 0.3333, 0.1667, 0.1812], ["N", 0.5, 0.5, 0.1812], ["N", 0.6667, 0.8333, 0.1812], ["N", 0.5, 0.0, 0.1812], ["N", 0.6667, 0.3333, 0.1812], ["N", 0.8333, 0.6667, 0.1812], ["N", 0.8333, 0.1667, 0.1812], ["Ga", 0.0, 0.5, 0.2233], ["Ga", 0.1667, 0.8333, 0.2233], ["Ga", 0.0, 0.0, 0.2233], ["Ga", 0.1667, 0.3333, 0.2233], ["Ga", 0.3333, 0.6667, 0.2233], ["Ga", 0.3333, 0.1667, 0.2233], ["Ga", 0.5, 0.5, 0.2233], ["Ga", 0.6667, 0.8333, 0.2233], ["Ga", 0.5, 0.0, 0.2233], ["Ga", 0.6667, 0.3333, 0.2233], ["Ga", 0.8333, 0.6667, 0.2233], ["Ga", 0.8333, 0.1667, 0.2233], ["N", 0.1667, 0.6667, 0.237], ["N", 0.3333, 1.0, 0.237], ["N", 0.1667, 0.1667, 0.237], ["N", 0.3333, 0.5, 0.237], ["N", 0.5, 0.8333, 0.237], ["N", 0.5, 0.3333, 0.237], ["N", 0.6667, 0.6667, 0.237], ["N", 0.8333, 1.0, 0.237], ["N", 0.6667, 0.1667, 0.237], ["N", 0.8333, 0.5, 0.237], ["N", 0.0, 0.8333, 0.237], ["N", 1.0, 0.3333, 0.237], ["H", 0.3333, 1.0, 0.2589], ["H", 0.1667, 0.1667, 0.2589], ["H", 0.3333, 0.5, 0.2589], ["H", 0.5, 0.8333, 0.2589], ["H", 0.6667, 0.6667, 0.2589], ["H", 0.6667, 0.1667, 0.2589], ["H", 0.8333, 0.5, 0.2589], ["H", 0.0, 0.8333, 0.2589], ["H", 1.0, 0.3333, 0.2589], ["O", 0.0951, 0.9343, 0.8942], ["Y", 0.6632, 0.208, 0.8814], ["Y", 0.1653, 0.0578, 0.9354], ["O", 0.1681, 0.8645, 0.9566], ["Y", 0.5326, 0.1678, 0.9416], ["O", 0.8287, 0.6928, 0.8736], ["O", 0.3506, 0.1659, 0.9604], ["Ge", 0.3045, 0.7595, 0.8092], ["O", 0.5123, 0.5446, 0.6425], ["O", 0.3177, 0.6697, 0.6408], ["O", 0.4379, 0.8122, 0.781], ["O", 0.6389, 0.8689, 0.6984], ["Ge", 0.7756, 0.9848, 0.8392], ["O", 0.8614, 0.1371, 0.961], ["Y", 0.1105, 0.1766, 0.8545], ["O", 0.5342, 0.1879, 0.6926], ["O", 0.0104, 0.0229, 0.7019], ["Y", 0.4472, 0.2378, 0.8059], ["O", 0.7669, 0.7625, 0.922], ["O", 0.6803, 0.3244, 0.6429], ["O", 0.7041, 0.9298, 0.8041], ["O", 0.0757, 0.6759, 0.8985], ["Y", 0.7199, 0.5771, 0.8296], ["Y", 0.638, 0.5267, 0.9314], ["O", 0.7053, 0.5303, 0.7476], ["O", 0.0708, 0.836, 0.7394], ["Y", 0.5904, 0.0311, 0.7113], ["Ge", 0.0751, 0.9943, 0.7337], ["O", 0.862, 0.1894, 0.6422], ["O", 0.0514, 0.2441, 0.7423], ["O", 0.6579, 0.3833, 0.9619], ["Ge", 0.8125, 0.9418, 0.9434], ["O", 0.535, 0.2209, 0.7484], ["O", 0.3633, 0.8805, 0.8362], ["O", 0.1911, 0.3976, 0.8595], ["O", 0.6838, 0.646, 0.6916], ["Y", 0.2039, 0.168, 0.6712], ["O", 0.8431, 0.0035, 0.9076], ["O", 0.315, 0.6108, 0.819], ["O", 0.7075, 0.8311, 0.6424], ["O", 0.2629, 0.115, 0.7257], ["Ge", 0.9123, 0.2922, 0.9402], ["O", 0.93, 0.1465, 0.8228], ["O", 0.7675, 0.8107, 0.7457], ["O", 0.7974, 0.1643, 0.6974], ["O", 0.2807, 0.2016, 0.8885], ["O", 0.68, 0.0406, 0.7546], ["Ge", 0.586, 0.9765, 0.7868], ["Ge", 0.7424, 0.6742, 0.7696], ["O", 0.0197, 0.0363, 0.6435], ["Ge", 0.5244, 0.1766, 0.6557], ["O", 0.3015, 0.6483, 0.9594], ["O", 0.4902, 0.604, 0.7329], ["Ge", 0.0139, 0.766, 0.8785], ["Y", 0.8839, 0.3504, 0.6721], ["O", 0.3004, 0.6317, 0.8981], ["O", 0.4579, 0.485, 0.9], ["O", 0.1736, 0.292, 0.9597], ["Y", 0.9037, 0.1161, 0.773], ["Y", 0.7645, 0.3701, 0.758], ["O", 0.9035, 0.9555, 0.857], ["Ge", 0.1793, 0.6921, 0.6552], ["Ge", 0.6827, 0.6658, 0.6541], ["O", 0.5186, 0.0231, 0.6437], ["Y", 0.4065, 0.5924, 0.8626], ["O", 0.4704, 0.9679, 0.9606], ["Ge", 0.0711, 0.3952, 0.7281], ["Ge", 0.3675, 0.0655, 0.7461], ["O", 0.6613, 0.8516, 0.9626], ["Y", 0.3856, 0.5536, 0.777], ["Y", 0.8468, 0.0225, 0.6711], ["O", 0.8561, 0.3885, 0.8619], ["O", 0.6067, 0.6284, 0.7949], ["Y", 0.2999, 0.0027, 0.8638], ["O", 0.2128, 0.3386, 0.6427], ["O", 0.4873, 0.52, 0.9601], ["O", 0.874, 0.7186, 0.7952], ["O", 0.8158, 0.6437, 0.641], ["O", 0.498, 0.447, 0.8465], ["O", 0.3714, 0.1745, 0.6425], ["Y", 0.302, 0.806, 0.9301], ["O", 0.954, 0.4376, 0.9615], ["O", 0.7058, 0.0799, 0.8542], ["Y", 0.801, 0.2724, 0.8218], ["O", 0.2081, 0.6794, 0.6911], ["O", 0.3473, 0.3587, 0.6941], ["O", 0.3131, 0.0386, 0.7814], ["O", 0.0853, 0.804, 0.844], ["O", 0.5797, 0.3385, 0.9036], ["O", 0.2238, 0.1022, 0.8291], ["Y", 0.3098, 0.5075, 0.6731], ["Y", 0.2961, 0.4779, 0.9338], ["O", 0.0344, 0.0175, 0.769], ["O", 0.9672, 0.9656, 0.9608], ["O", 0.4218, 0.0191, 0.904], ["O", 0.9473, 0.4576, 0.7266], ["O", 0.0461, 0.3483, 0.9148], ["O", 0.3732, 0.9243, 0.7313], ["O", 0.647, 0.7957, 0.8623], ["O", 0.6996, 0.4007, 0.8051], ["O", 0.5869, 0.1187, 0.8026], ["O", 0.1649, 0.7341, 0.7874], ["Ge", 0.4534, 0.3349, 0.8786], ["O", 0.7506, 0.2326, 0.9232], ["Y", 0.1714, 0.7125, 0.7366], ["Y", 0.4745, 0.3808, 0.7298], ["Y", 0.0728, 0.4866, 0.8802], ["O", 0.2138, 0.536, 0.7464], ["O", 0.3941, 0.3634, 0.7737], ["O", 0.0278, 0.5338, 0.6424], ["Y", 0.0987, 0.8937, 0.7991], ["Ge", 0.6428, 0.737, 0.7175], ["O", 0.4911, 0.2128, 0.8545], ["Ge", 0.7901, 0.8377, 0.8866], ["O", 0.8902, 0.3084, 0.7809], ["O", 0.0926, 0.3862, 0.6905], ["O", 0.1768, 0.8364, 0.642]]}, "structure_after_r2scan": {"lattice_angstrom": [[9.567, 5.524, 0.0], [-9.567, 5.524, 0.0], [0.0, 0.0, 46.534]], "sites_fractional": [["Ga", 0.008, 0.5074, 0.6021], ["Ga", 0.1705, 0.8407, 0.6019], ["Ga", 0.0041, 0.0061, 0.6049], ["Ga", 0.1719, 0.334, 0.6042], ["Ga", 0.3356, 0.6705, 0.6018], ["Ga", 0.3393, 0.1705, 0.6018], ["Ga", 0.5012, 0.5054, 0.6023], ["Ga", 0.6743, 0.8374, 0.6021], ["Ga", 0.5058, 0.0036, 0.6034], ["Ga", 0.6742, 0.3387, 0.6025], ["Ga", 0.8377, 0.6687, 0.6022], ["Ga", 0.84, 0.1739, 0.6031], ["N", 0.1711, 0.6737, 0.588], ["N", 0.3396, 0.0042, 0.5888], ["N", 0.1721, 0.1687, 0.5892], ["N", 0.3351, 0.5035, 0.5889], ["N", 0.5058, 0.837, 0.59], ["N", 0.5062, 0.34, 0.5896], ["N", 0.6702, 0.6694, 0.5883], ["N", 0.8382, 0.0057, 0.5893], ["N", 0.6714, 0.1706, 0.5889], ["N", 0.8393, 0.5029, 0.5889], ["N", 0.002, 0.8386, 0.5896], ["N", 0.0083, 0.34, 0.5896], ["Ga", 0.167, 0.6674, 0.5467], ["Ga", 0.3343, 0.0004, 0.5471], ["Ga", 0.1669, 0.1667, 0.5475], ["Ga", 0.333, 0.4999, 0.5472], ["Ga", 0.501, 0.8342, 0.5475], ["Ga", 0.5009, 0.3344, 0.5473], ["Ga", 0.667, 0.667, 0.5469], ["Ga", 0.8345, 0.0011, 0.5475], ["Ga", 0.6674, 0.1669, 0.5473], ["Ga", 0.834, 0.5002, 0.547], ["Ga", 0.0001, 0.8346, 0.5476], ["Ga", 0.0014, 0.3342, 0.5476], ["N", 0.0, 0.5, 0.5334], ["N", 0.1667, 0.8333, 0.5334], ["N", 0.0, 0.0, 0.5334], ["N", 0.1667, 0.3333, 0.5334], ["N", 0.3333, 0.6667, 0.5334], ["N", 0.3333, 0.1667, 0.5334], ["N", 0.5, 0.5, 0.5334], ["N", 0.6667, 0.8333, 0.5334], ["N", 0.5, 0.0, 0.5334], ["N", 0.6667, 0.3333, 0.5334], ["N", 0.8333, 0.6667, 0.5334], ["N", 0.8333, 0.1667, 0.5334], ["Ga", 0.0, 0.5, 0.4913], ["Ga", 0.1667, 0.8333, 0.4913], ["Ga", 0.0, 0.0, 0.4913], ["Ga", 0.1667, 0.3333, 0.4913], ["Ga", 0.3333, 0.6667, 0.4913], ["Ga", 0.3333, 0.1667, 0.4913], ["Ga", 0.5, 0.5, 0.4913], ["Ga", 0.6667, 0.8333, 0.4913], ["Ga", 0.5, 0.0, 0.4913], ["Ga", 0.6667, 0.3333, 0.4913], ["Ga", 0.8333, 0.6667, 0.4913], ["Ga", 0.8333, 0.1667, 0.4913], ["N", 0.1667, 0.6667, 0.4776], ["N", 0.3333, 1.0, 0.4776], ["N", 0.1667, 0.1667, 0.4776], ["N", 0.3333, 0.5, 0.4776], ["N", 0.5, 0.8333, 0.4776], ["N", 0.5, 0.3333, 0.4776], ["N", 0.6667, 0.6667, 0.4776], ["N", 0.8333, 1.0, 0.4776], ["N", 0.6667, 0.1667, 0.4776], ["N", 0.8333, 0.5, 0.4776], ["N", 0.0, 0.8333, 0.4776], ["N", 1.0, 0.3333, 0.4776], ["Ga", 0.1667, 0.6667, 0.4355], ["Ga", 0.3333, 1.0, 0.4355], ["Ga", 0.1667, 0.1667, 0.4355], ["Ga", 0.3333, 0.5, 0.4355], ["Ga", 0.5, 0.8333, 0.4355], ["Ga", 0.5, 0.3333, 0.4355], ["Ga", 0.6667, 0.6667, 0.4355], ["Ga", 0.8333, 1.0, 0.4355], ["Ga", 0.6667, 0.1667, 0.4355], ["Ga", 0.8333, 0.5, 0.4355], ["Ga", 0.0, 0.8333, 0.4355], ["Ga", 1.0, 0.3333, 0.4355], ["N", 0.0, 0.5, 0.4218], ["N", 0.1667, 0.8333, 0.4218], ["N", 0.0, 0.0, 0.4218], ["N", 0.1667, 0.3333, 0.4218], ["N", 0.3333, 0.6667, 0.4218], ["N", 0.3333, 0.1667, 0.4218], ["N", 0.5, 0.5, 0.4218], ["N", 0.6667, 0.8333, 0.4218], ["N", 0.5, 0.0, 0.4218], ["N", 0.6667, 0.3333, 0.4218], ["N", 0.8333, 0.6667, 0.4218], ["N", 0.8333, 0.1667, 0.4218], ["Ga", 0.0, 0.5, 0.3797], ["Ga", 0.1667, 0.8333, 0.3797], ["Ga", 0.0, 0.0, 0.3797], ["Ga", 0.1667, 0.3333, 0.3797], ["Ga", 0.3333, 0.6667, 0.3797], ["Ga", 0.3333, 0.1667, 0.3797], ["Ga", 0.5, 0.5, 0.3797], ["Ga", 0.6667, 0.8333, 0.3797], ["Ga", 0.5, 0.0, 0.3797], ["Ga", 0.6667, 0.3333, 0.3797], ["Ga", 0.8333, 0.6667, 0.3797], ["Ga", 0.8333, 0.1667, 0.3797], ["N", 0.1667, 0.6667, 0.3659], ["N", 0.3333, 1.0, 0.3659], ["N", 0.1667, 0.1667, 0.3659], ["N", 0.3333, 0.5, 0.3659], ["N", 0.5, 0.8333, 0.3659], ["N", 0.5, 0.3333, 0.3659], ["N", 0.6667, 0.6667, 0.3659], ["N", 0.8333, 1.0, 0.3659], ["N", 0.6667, 0.1667, 0.3659], ["N", 0.8333, 0.5, 0.3659], ["N", 0.0, 0.8333, 0.3659], ["N", 1.0, 0.3333, 0.3659], ["H", 0.3333, 1.0, 0.344], ["H", 0.1667, 0.1667, 0.344], ["H", 0.3333, 0.5, 0.344], ["H", 0.5, 0.8333, 0.344], ["H", 0.6667, 0.6667, 0.344], ["H", 0.6667, 0.1667, 0.344], ["H", 0.8333, 0.5, 0.344], ["H", 0.0, 0.8333, 0.344], ["H", 1.0, 0.3333, 0.344], ["Ga", 0.9957, 0.4892, 0.9992], ["Ga", 0.1647, 0.8317, 0.9975], ["Ga", 0.994, 0.9973, 0.0], ["Ga", 0.1609, 0.3256, 0.9993], ["Ga", 0.326, 0.6595, 0.9992], ["Ga", 0.3306, 0.164, 0.0002], ["Ga", 0.4894, 0.4935, 0.9993], ["Ga", 0.6603, 0.8302, 0.0012], ["Ga", 0.4926, 0.9896, 0.999], ["Ga", 0.6645, 0.3416, 0.9997], ["Ga", 0.8319, 0.6647, 0.0078], ["Ga", 0.8311, 0.1599, 0.0006], ["N", 0.1586, 0.6623, 0.0125], ["N", 0.3293, 0.9955, 0.0138], ["N", 0.1617, 0.1593, 0.0138], ["N", 0.3263, 0.4951, 0.0142], ["N", 0.493, 0.826, 0.0142], ["N", 0.4946, 0.332, 0.0146], ["N", 0.6618, 0.6617, 0.0135], ["N", 0.8289, 0.9945, 0.0148], ["N", 0.663, 0.1664, 0.0114], ["N", 0.8341, 0.4989, 0.0146], ["N", 0.9992, 0.8328, 0.0135], ["N", 0.9954, 0.326, 0.0147], ["Ga", 0.1657, 0.6664, 0.0547], ["Ga", 0.3329, 0.9995, 0.0552], ["Ga", 0.1666, 0.1665, 0.0555], ["Ga", 0.3319, 0.4994, 0.0555], ["Ga", 0.4981, 0.8324, 0.0557], ["Ga", 0.4988, 0.3331, 0.0558], ["Ga", 0.6638, 0.6657, 0.0563], ["Ga", 0.8334, 0.9999, 0.0562], ["Ga", 0.6657, 0.1663, 0.0546], ["Ga", 0.8338, 0.4978, 0.0567], ["Ga", 0.0029, 0.8357, 0.0562], ["Ga", 0.0001, 0.3325, 0.0558], ["N", 0.0, 0.5, 0.0696], ["N", 0.1667, 0.8333, 0.0696], ["N", 0.0, 0.0, 0.0696], ["N", 0.1667, 0.3333, 0.0696], ["N", 0.3333, 0.6667, 0.0696], ["N", 0.3333, 0.1667, 0.0696], ["N", 0.5, 0.5, 0.0696], ["N", 0.6667, 0.8333, 0.0696], ["N", 0.5, 0.0, 0.0696], ["N", 0.6667, 0.3333, 0.0696], ["N", 0.8333, 0.6667, 0.0696], ["N", 0.8333, 0.1667, 0.0696], ["Ga", 0.0, 0.5, 0.1116], ["Ga", 0.1667, 0.8333, 0.1116], ["Ga", 0.0, 0.0, 0.1116], ["Ga", 0.1667, 0.3333, 0.1116], ["Ga", 0.3333, 0.6667, 0.1116], ["Ga", 0.3333, 0.1667, 0.1116], ["Ga", 0.5, 0.5, 0.1116], ["Ga", 0.6667, 0.8333, 0.1116], ["Ga", 0.5, 0.0, 0.1116], ["Ga", 0.6667, 0.3333, 0.1116], ["Ga", 0.8333, 0.6667, 0.1116], ["Ga", 0.8333, 0.1667, 0.1116], ["N", 0.1667, 0.6667, 0.1254], ["N", 0.3333, 1.0, 0.1254], ["N", 0.1667, 0.1667, 0.1254], ["N", 0.3333, 0.5, 0.1254], ["N", 0.5, 0.8333, 0.1254], ["N", 0.5, 0.3333, 0.1254], ["N", 0.6667, 0.6667, 0.1254], ["N", 0.8333, 1.0, 0.1254], ["N", 0.6667, 0.1667, 0.1254], ["N", 0.8333, 0.5, 0.1254], ["N", 0.0, 0.8333, 0.1254], ["N", 1.0, 0.3333, 0.1254], ["Ga", 0.1667, 0.6667, 0.1674], ["Ga", 0.3333, 1.0, 0.1674], ["Ga", 0.1667, 0.1667, 0.1674], ["Ga", 0.3333, 0.5, 0.1674], ["Ga", 0.5, 0.8333, 0.1674], ["Ga", 0.5, 0.3333, 0.1674], ["Ga", 0.6667, 0.6667, 0.1674], ["Ga", 0.8333, 1.0, 0.1674], ["Ga", 0.6667, 0.1667, 0.1674], ["Ga", 0.8333, 0.5, 0.1674], ["Ga", 0.0, 0.8333, 0.1674], ["Ga", 1.0, 0.3333, 0.1674], ["N", 0.0, 0.5, 0.1812], ["N", 0.1667, 0.8333, 0.1812], ["N", 0.0, 0.0, 0.1812], ["N", 0.1667, 0.3333, 0.1812], ["N", 0.3333, 0.6667, 0.1812], ["N", 0.3333, 0.1667, 0.1812], ["N", 0.5, 0.5, 0.1812], ["N", 0.6667, 0.8333, 0.1812], ["N", 0.5, 0.0, 0.1812], ["N", 0.6667, 0.3333, 0.1812], ["N", 0.8333, 0.6667, 0.1812], ["N", 0.8333, 0.1667, 0.1812], ["Ga", 0.0, 0.5, 0.2233], ["Ga", 0.1667, 0.8333, 0.2233], ["Ga", 0.0, 0.0, 0.2233], ["Ga", 0.1667, 0.3333, 0.2233], ["Ga", 0.3333, 0.6667, 0.2233], ["Ga", 0.3333, 0.1667, 0.2233], ["Ga", 0.5, 0.5, 0.2233], ["Ga", 0.6667, 0.8333, 0.2233], ["Ga", 0.5, 0.0, 0.2233], ["Ga", 0.6667, 0.3333, 0.2233], ["Ga", 0.8333, 0.6667, 0.2233], ["Ga", 0.8333, 0.1667, 0.2233], ["N", 0.1667, 0.6667, 0.237], ["N", 0.3333, 1.0, 0.237], ["N", 0.1667, 0.1667, 0.237], ["N", 0.3333, 0.5, 0.237], ["N", 0.5, 0.8333, 0.237], ["N", 0.5, 0.3333, 0.237], ["N", 0.6667, 0.6667, 0.237], ["N", 0.8333, 1.0, 0.237], ["N", 0.6667, 0.1667, 0.237], ["N", 0.8333, 0.5, 0.237], ["N", 0.0, 0.8333, 0.237], ["N", 1.0, 0.3333, 0.237], ["H", 0.3333, 1.0, 0.2589], ["H", 0.1667, 0.1667, 0.2589], ["H", 0.3333, 0.5, 0.2589], ["H", 0.5, 0.8333, 0.2589], ["H", 0.6667, 0.6667, 0.2589], ["H", 0.6667, 0.1667, 0.2589], ["H", 0.8333, 0.5, 0.2589], ["H", 0.0, 0.8333, 0.2589], ["H", 1.0, 0.3333, 0.2589], ["O", 0.0736, 0.9416, 0.8901], ["Y", 0.6857, 0.2452, 0.8816], ["Y", 0.17, 0.0242, 0.9332], ["O", 0.1606, 0.847, 0.958], ["Y", 0.5229, 0.1718, 0.9414], ["O", 0.8232, 0.6946, 0.8717], ["O", 0.3391, 0.1657, 0.9608], ["Ge", 0.3029, 0.7711, 0.8102], ["O", 0.5065, 0.5439, 0.642], ["O", 0.311, 0.669, 0.6414], ["O", 0.4366, 0.8228, 0.782], ["O", 0.629, 0.8679, 0.6978], ["Ge", 0.7863, 0.0203, 0.8375], ["O", 0.8514, 0.1311, 0.9608], ["Y", 0.1051, 0.1779, 0.8574], ["O", 0.5228, 0.1811, 0.6922], ["O", 0.0016, 0.0236, 0.7019], ["Y", 0.439, 0.247, 0.807], ["O", 0.7763, 0.7641, 0.9218], ["O", 0.6734, 0.3231, 0.6428], ["O", 0.7058, 0.9491, 0.8041], ["O", 0.0773, 0.6911, 0.8974], ["Y", 0.7067, 0.5877, 0.8297], ["Y", 0.6323, 0.5319, 0.9322], ["O", 0.6924, 0.5337, 0.7478], ["O", 0.0623, 0.8421, 0.7414], ["Y", 0.5821, 0.0304, 0.7108], ["Ge", 0.0646, 0.9985, 0.7343], ["O", 0.8584, 0.1907, 0.642], ["O", 0.0484, 0.2561, 0.7413], ["O", 0.6513, 0.3847, 0.9623], ["Ge", 0.8143, 0.9414, 0.9429], ["O", 0.5246, 0.2301, 0.7478], ["O", 0.3661, 0.8929, 0.8372], ["O", 0.1845, 0.3986, 0.8606], ["O", 0.6746, 0.6464, 0.6915], ["Y", 0.198, 0.1628, 0.6715], ["O", 0.8231, 0.998, 0.9072], ["O", 0.3071, 0.6189, 0.82], ["O", 0.7016, 0.8306, 0.6422], ["O", 0.2521, 0.1173, 0.7261], ["Ge", 0.9097, 0.2896, 0.9407], ["O", 0.9363, 0.1722, 0.8225], ["O", 0.7585, 0.8126, 0.745], ["O", 0.7888, 0.1629, 0.6967], ["O", 0.2763, 0.2054, 0.8885], ["O", 0.6771, 0.0511, 0.754], ["Ge", 0.5837, 0.9886, 0.7864], ["Ge", 0.7323, 0.6792, 0.7697], ["O", 0.014, 0.0323, 0.6436], ["Ge", 0.5176, 0.174, 0.6554], ["O", 0.3014, 0.6468, 0.9603], ["O", 0.4782, 0.6071, 0.7328], ["Ge", 0.0068, 0.7701, 0.8764], ["Y", 0.8759, 0.3516, 0.672], ["O", 0.2936, 0.6321, 0.8993], ["O", 0.4519, 0.484, 0.9005], ["O", 0.1472, 0.3095, 0.961], ["Y", 0.9034, 0.1353, 0.7727], ["Y", 0.7522, 0.3743, 0.7565], ["O", 0.883, 0.9567, 0.8558], ["Ge", 0.1728, 0.6934, 0.6556], ["Ge", 0.676, 0.6651, 0.6541], ["O", 0.5154, 0.0224, 0.6432], ["Y", 0.4003, 0.5925, 0.8633], ["O", 0.4728, 0.9733, 0.9601], ["Ge", 0.0637, 0.4055, 0.727], ["Ge", 0.3609, 0.0731, 0.7466], ["O", 0.6635, 0.8427, 0.9623], ["Y", 0.3737, 0.5605, 0.7778], ["Y", 0.8399, 0.0225, 0.6708], ["O", 0.8617, 0.4156, 0.8608], ["O", 0.5957, 0.6387, 0.7945], ["Y", 0.2928, 0.0082, 0.8638], ["O", 0.2059, 0.3326, 0.6425], ["O", 0.4759, 0.512, 0.9606], ["O", 0.8643, 0.7246, 0.7952], ["O", 0.8092, 0.6428, 0.6411], ["O", 0.4859, 0.4429, 0.8462], ["O", 0.365, 0.1716, 0.6421], ["Y", 0.2993, 0.8002, 0.9312], ["O", 0.9488, 0.4354, 0.9617], ["O", 0.7079, 0.102, 0.8544], ["Y", 0.7976, 0.2966, 0.8205], ["O", 0.1977, 0.6914, 0.6919], ["O", 0.3414, 0.3565, 0.6936], ["O", 0.3066, 0.0483, 0.7818], ["O", 0.0838, 0.8088, 0.8425], ["O", 0.5758, 0.3428, 0.9047], ["O", 0.218, 0.1081, 0.8301], ["Y", 0.3043, 0.5028, 0.6721], ["Y", 0.2876, 0.474, 0.9342], ["O", 0.0245, 0.0268, 0.7692], ["O", 0.9734, 0.9712, 0.9595], ["O", 0.3583, 0.0099, 0.9099], ["O", 0.9298, 0.4537, 0.7244], ["O", 0.0305, 0.3443, 0.9126], ["O", 0.3686, 0.9326, 0.7322], ["O", 0.6213, 0.7675, 0.8668], ["O", 0.6886, 0.4107, 0.8052], ["O", 0.5872, 0.1336, 0.8013], ["O", 0.1646, 0.7456, 0.788], ["Ge", 0.4486, 0.3372, 0.8791], ["O", 0.744, 0.2349, 0.9243], ["Y", 0.1699, 0.7258, 0.7373], ["Y", 0.4584, 0.3846, 0.7312], ["Y", 0.0746, 0.4975, 0.8802], ["O", 0.2027, 0.5452, 0.7464], ["O", 0.3818, 0.3701, 0.7752], ["O", 0.0223, 0.535, 0.6424], ["Y", 0.0905, 0.8998, 0.7986], ["Ge", 0.6326, 0.7371, 0.7173], ["O", 0.4911, 0.2154, 0.8563], ["Ge", 0.7783, 0.8359, 0.8863], ["O", 0.8867, 0.3261, 0.78], ["O", 0.0887, 0.3966, 0.6896], ["O", 0.1731, 0.8377, 0.6415]]}, "definitions": "The barrier for holes is the channel's valence edge less the insulator's, and that for electrons is the insulator's conduction edge less the channel's. By our own rule, the glass's valence edge passes over one filled level for every 20 anions, which in oxides usually puts it 0.2 to 0.7 eV under the highest, and with nitrogen can put it further. Its conduction edge passes over up to as many empty levels that are spread over fewer than ten atoms.", "run_times": ["r²SCAN and HSE06 on the channel's crystal (4 atoms): 11 s on 16 vCPUs (Intel Xeon).", "melt, quench and vibrations of the glass with PET-MAD, 6 runs (108 atoms): 858 to 2,234 s each on 4 vCPUs (AMD EPYC, Intel Xeon).", "r²SCAN relaxation of the glass in the DFT code, 6 runs (108 atoms): 226 to 385 s each on 16 vCPUs (AMD EPYC, Intel Xeon).", "levels of the glass in the DFT code, once with HSE06 and twice with dielectric-dependent PBE0, 6 runs (108 atoms): 315 to 548 s each on 16 vCPUs (AMD EPYC).", "melt and quench of the insulator on the channel with PET-MAD, 10 runs (285 atoms): 666 to 1,454 s each on 16 vCPUs (AMD EPYC, Intel Xeon).", "r²SCAN relaxation of the stack in the DFT code, 10 runs (375 atoms): 498 to 761 s each on 16 vCPUs (AMD EPYC, Intel Xeon)."]}